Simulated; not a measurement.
{"formula": "VNi5Rh2", "space_group": "Pbam", "property": "magnetic ground state among collinear orders", "method": {"name": "r²SCAN", "program": "dft", "known_error": "On metals of V to Ni other than oxides and halides in our tests, it told rightly whether a magnet has a net moment or is an antiferromagnet in 82 of 96, made strong magnets' net moments 14% too large on average, and gave moments to 13 of 22 that have no magnetic order. Its competing phases and elements may have used any of our builds. Put on one zero, their energies agreed within 0.13 meV per atom in nine of ten, but about one magnetic run in fifty ended in another state."}, "notes": ["The moments are spins alone, and a site's is that within a sphere whose radius is about 0.4 of its atom's shortest bond.", "A label such as Ni1 counts that element's sites, in the structure's order.", "Moments that are too large can reverse the polarisation's sign, as they do in iron.", "In our tests r²SCAN made most magnetic metals' net moments too large, a few by over half. A weak moment can be several times too large, and even a large one may not be real."], "caution": "Some of these results are doubtful; see the notes after them.", "structure": {"cell": {"a": 5.13, "b": 10.282, "c": 3.542}, "sites": [["V", "2a", 0, 0, 0], ["Ni", "2c", 0, 0.5, 0], ["Ni", "4g", 0.0161, 0.247, 0], ["Ni", "4h", 0.2355, 0.6282, 0.5], ["Rh", "4h", 0.2372, 0.878, 0.5]], "relaxed_in": "r²SCAN", "starting_structure": "a calculated one from the Alexandria database"}, "values": {"magnetic_order": "ferrimagnetic", "kind_of_order_is_decided_in_this_method": true, "net_moment_μB_per_formula_unit": 3.19, "magnetisation_T": 0.4, "site_moments_μB": {"V": -0.58, "Ni1": 0.6, "Ni2": 0.77, "Ni3": 0.64, "Rh": 0.39}, "spin_polarisation_at_fermi_level_percent": -56, "list_of_orders": [{"order": "the ground state's order (spins opposed in all of the Rh–V pairs at 2.49 Å, none of the Ni1–Ni3 pairs at 2.52 Å, none of the Ni2–Ni3 pairs at 2.54 Å and none of the Ni1–Ni2 pairs at 2.60 Å)", "energy_meV_per_magnetic_atom": 0}, {"order": "spins opposed in none of the Ni1–Ni3 pairs at 2.52 Å, none of the Ni2–Ni3 pairs at 2.54 Å and half of the Ni1–Ni2 pairs at 2.60 Å (0.1 μB on V, 0.4 to 0.6 μB on only 4/5 of the Ni and 0.3 μB on only half of the Rh)", "energy_meV_per_magnetic_atom": 22}, {"order": "spins opposed in 1/3 of the Ni1–Ni3 pairs at 2.52 Å, none of the Ni2–Ni3 pairs at 2.54 Å and half of the Ni1–Ni2 pairs at 2.60 Å (0.1 μB on V, 0.2 to 0.6 μB on only 9/10 of the Ni and 0.2 μB on only 3/4 of the Rh)", "energy_meV_per_magnetic_atom": 22}]}, "ground_state": {"method": "r²SCAN", "program": "dft", "energy_above_hull_meV_per_atom": 42}, "notes_on_the_results": {"notes": ["By their coarse meshes of k-points, the list's energies can be several meV off.", "The polarisation is averaged over about 0.1 eV, and is negative since it favours the minority spin.", "Spins are opposed in all of the Rh–V pairs at 2.49 Å and in none of the Ni2–Ni3 pairs at 2.50 Å.", "This is the lowest state found from 58 collinear starts. The list's distances and energies, per V or Ni or Rh atom, are from rougher runs with fewer k-points, on the structure relaxed from parallel spins. Some spins of a parallel start turned over by themselves, so there is no relaxed parallel state to compare with. The list leaves out further states, from +24 up."]}}